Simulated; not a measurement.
{"formula": "ZrSiO4", "space_group": "I4_1/a", "property": "point defect", "of": {"defect": "Ce on Zr's site"}, "method": {"name": "r²SCAN supercell at one k-point, searched from several starting structures in PBEsol, corrected for its size, and set against HSE06's band edges", "program": "VASP 6.6.1, with our DFT code for the band edges and the permittivity, and pydefect 0.10.1 for the correction", "known_error": "Levels of a 4f shell weren't checked against measurement, but in r²SCAN Eu's lay 1.1 and 2.9 eV nearer the valence band, in two crystals, than an empirical model of spectra puts them; formation energies were 0.5 eV off for Schottky and Frenkel pairs, nearly all in halides, and a like calculation of neutral oxygen vacancies was 0.8 eV off."}, "notes": ["Charges from +2 to −2 were calculated, in a supercell of 96 atoms whose images lie 9.5 Å apart. There, at one mean-value k-point, away from Γ, VASP relaxed 16 defect structures with PBEsol, and then, with r²SCAN, the best at each charge that the defect held. A relaxation stops, often at its first step in the second functional, once it is predicted to gain under 4 meV more in the first or 8 meV in the second, and that gain is counted. One that runs out of steps may have up to 50 meV left. The size correction (after Kumagai and Oba) uses a static permittivity of 13.6 to 15.6 by axis.", "Where Ce has a partly filled d or f shell, its levels are less sure, since r²SCAN misplaces such a shell. Spin–orbit coupling is left out, though it is strong in the f shell of Ce.", "An electron that might trap itself beside it wasn't sought. Only the nearest neighbours are listed, so longer bonds may be left out. HSE06 often makes so wide a gap too narrow, by a few tenths of an eV or, in the widest, by over 2 eV, so levels may lie further from one edge or both than is given, and one just inside the true gap may be missed. The edges' error also passes into the formation energies of charged states, and of those with a shallow or localised carrier.", "The remaining notes are on the crystal's structure and ground state.", "The measured crystal that matches it was made under high pressure, and may be only metastable at normal pressure.", "A real form can lie above another if it is made at high pressure or temperature. DFT can also misrank two forms, as r²SCAN puts rutile above anatase, and hcp Co above bcc.", "The gap in r²SCAN is typically 20 to 30% too narrow, by our tests."], "caution": "Some of these results are doubtful; see the notes after them.", "values": {"host_band_gap_eV": 5.98, "stable_charges": [0, -1], "transition_levels": [{"charges": "0/-1", "above_valence_band_eV": 3.71, "below_conduction_band_eV": 2.26}], "formation_energy_with_fermi_level_at_valence_band_top_eV": {"0": 0.74, "-1": 4.45}, "formation_energy_with_fermi_level_in_mid_gap_eV": 0.74, "growth_for_these_energies": {"favours_the_defect": "most", "chemical_potentials_from_elements_at_0_K_eV": {"Ce": -6.04, "Zr": -6.11}, "in_equilibrium_with": ["the phases into which the crystal would decompose, in its place", "solid SiO₂ from the Materials Project", "solid CeO₂ from the Materials Project"]}, "unpaired_electrons": {"0": 0, "-1": 1}, "capture_of_a_carrier": {"charge_before": -1, "captures": "hole", "zero_phonon_line_eV": 3.71, "relaxation_energy_eV": 0.81, "mean_phonon_energy_meV": 81, "huang_rhys_factor": 10.0, "classical_barrier_to_nonradiative_capture_eV": 2.62, "emission_peak_if_radiative_eV": 2.91, "emission_width_at_300_K_eV": 0.63}}, "structure": {"origin_choice": 2, "cell": {"a": 4.739, "c": 10.534}, "sites": [["Zr", "4a", 0, 0.25, 0.125], ["Si", "4b", 0, 0.25, 0.625], ["O", "16f", 0.1569, 0.0087, 0.2977]], "relaxed_in": "r²SCAN", "starting_structure": "a measured one from the Crystallography Open Database"}, "ground_state": {"method": "r²SCAN", "program": "our DFT code", "energy_above_hull_meV_per_atom": 69, "magnetic_order": "none"}, "notes_on_the_results": {"notes": ["Aligned by the mean electrostatic potential, HSE06's valence-band top lies 0.83 eV below r²SCAN's, and its conduction-band bottom 0.41 eV above r²SCAN's, whose gap is 4.74 eV with the supercell's settings. Unless it is said below, a deep level stays put while those edges move, so its depth changes by that edge's shift.", "At a charge of 0, it has 8 O at 2.27 to 2.36 Å, where Zr had 8 O at 2.15 to 2.27 Å. At a charge of −1, with one unpaired electron and 96% of the atoms' spin on one Ce, it has 8 O at 2.35 to 2.42 Å, where Zr had 8 O at 2.15 to 2.27 Å. At a charge of +1 the defect has the localised hole. 57% of its orbital is on one O, with 19% in all on two more O nearby. The first O's bond to Si, of 1.64 Å, lengthens by 0.06 Å, and its 2 bonds to Zr, of 2.16 to 2.26 Å, lengthen by between 0.07 and 0.12 Å.", "At a charge of +2 it or the atoms near it can rearrange, but the best such structure that was found misses being stable by 0.12 eV where it comes nearest: it has 8 O at 2.21 to 2.46 Å, where Zr had 8 O at 2.15 to 2.27 Å, and one O atom has moved 1.1 Å off its site.", "These energies put the crystal 28 meV per atom above its competing phases of other formulas, which is within the functional's error, so it is taken as level with them, which narrows the chemical potentials' range or fixes them.", "At a charge of −1 the defect can capture a hole from the valence-band top, which frees 3.71 eV. The atoms then move, by 1.2 amu^½ Å in mass-weighted distance, and give 0.81 eV to phonons, so the emission peaks at 2.91 eV. Of that relaxation, 0.33 eV is the correction for the cell's size, mostly for the ions' polarisation beyond it. The motion and its forces are only those within the cell. By the forces that set off that motion, the phonons' mean energy is 81 meV, and so the Huang–Rhys factor is 10. That makes the band 0.60 eV wide at half its height in the cold, and 0.63 eV at 300 K. The two states' parabolas cross 2.6 eV up, which is the classical barrier to capture without light. Any error in HSE06's gap passes into these energies. Stiff modes rule the phonons' mean energy, so the Huang–Rhys factor is a lower bound. This isn't the light of a transition within Ce's own d or f shells, which wasn't calculated. The hole is taken from its band's edge, though by this method it first traps itself in this crystal, by 0.44 eV, which would lower the zero-phonon line by as much. In our tests in GaN, this method's emission peaks were 0.15 to 0.9 eV too low.", "A hole traps itself beside it by 0.56 eV, and in the perfect crystal by 0.44 eV, so the defect hardly binds it, and the energy and levels at a charge of +1 aren't counted.", "These numbers aren't settled, and are only for information. With the Fermi level at the valence-band top, the formation energy came out at 0.30 eV at a charge of +2 and 0.18 eV at +1. A localised carrier's energy is from an orbital of the distorted cell without it, and moves with its band edge from r²SCAN to HSE06. Counted from the valence-band top, the runs put the level (+1/0) at 0.56 eV.", "O₂ is taken as no richer than at 1000 K and 1 bar, and all else is at 0 K. With the Fermi level less than 1.52 eV below the conduction-band bottom its energy is below zero, so it would form until it had pushed the Fermi level back.", "The remaining notes are on the crystal's structure and ground state.", "The crystal lies 69 meV per atom above another structure of this formula, a measured one (COD 9005518) in space group I4_1/amd."]}, "run_times": {"this_property": ["Our DFT code, r²SCAN single point (12 atoms, 75 k-points): 5 s on 4 vCPUs (AMD EPYC).", "Our DFT code, HSE06 single point with band energies (12 atoms, 4×4×4 k-mesh, bands at 2 k-points): 21 s on 16 vCPUs (AMD EPYC).", "Our DFT code, r²SCAN single point with band energies (12 atoms, 147 k-points, bands at 4 k-points): 6 s on 4 vCPUs (AMD EPYC).", "Our DFT code, r²SCAN DFPT Γ-point phonons, permittivity and Born charges with their ground state (12 atoms, 75 k-points, further k-points of its own for the field's response): 12 s on 16 vCPUs (AMD EPYC).", "pydefect, finite-size charge corrections, 23 runs: 2 to 5 s each on 4 vCPUs, summing to 60 s.", "Its runs, timed or not, include those on the perfect crystal, and any on an element, but not those behind its hull of competing phases."]}}